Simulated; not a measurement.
{"series": "elimination from an adsorbed fragment, as the face changes (reaction: Ga(CH₃)₂* + H* → GaCH₃* + CH₄(g); crystal: Si; cover of the other sites: H)", "what_changes": "the face", "about": "These values are gathered from the members' own records, and the series may have further members that aren't given here. A pair of members is compared in the methods that have both. The methods disagree on it if two put it in opposite orders, each by more than any stated margin, and it's otherwise too close to tell if one is within that margin. Signs are counted likewise. A percentage is null where the mean size is within the margin. Agreement between methods doesn't show that they're right.", "quantities": [{"quantity": "the barrier from the lowest earlier minimum on the surface to the saddle, in eV", "methods_and_checks": ["Plane-wave PAW DFT on slabs in VASP 6.6.1, with no zero-point terms. A learned potential proposed the structures, r²SCAN+rVV10 converged them, and any other method is a single point on those. This sort of step hasn't been checked against measurements. Where 17 of our saddles' energies from the gas were set against experiments, mostly for small molecules on silicon and metals, r²SCAN+rVV10 was off by 0.38 eV on average (70% of their mean size), and too low in 16. On the same structures the error was 0.30 eV (55%) in rev-vdW-DF2, 0.28 eV (51%) in RPBE. These checks, and any counts of repeated searches, are from calculations in our DFT code, another code. On our DFT code's structures for 81 cases, VASP's barriers and energies differed from that code's by a mean 0.016 eV in r²SCAN+rVV10 (1.4% of their mean size), by 0.009 eV or less in HSE06-D3(BJ) and RPBE (under 1%), and by 0.031 eV in rev-vdW-DF2 (3%). In the 38 quickest of 64 cases that were repeated whole, r²SCAN+rVV10's values differed by a median 0.013 eV (1%). But three of those searches ended with another path or site, and had values up to fourfold, or 1.5 eV, apart. RPBE has no dispersion term, so can put a state that dispersion binds, as it does a large adsorbed molecule, far too high. The methods' agreement is therefore also counted without it. A value “on a cluster” is a hybrid's on the slab, corrected to the named method on a cluster that is cut from it, and so isn't independent of that hybrid's."], "members": [{"member": "(001)-2×1, at the two atoms of one dimer (Si–Ga(CH₃)₂ and Si–H)", "r²SCAN+rVV10": 1.89, "CCSD(T) on a cluster": 2.25, "HSE06-D3(BJ)": 2.01, "rev-vdW-DF2": 1.84, "RPBE": 1.99, "ωB97M-V on a cluster": 2.31}, {"member": "(110), at two bonded surface atoms (Si–Ga(CH₃)₂ and Si–H)", "r²SCAN+rVV10": 2.02, "CCSD(T) on a cluster": 2.37, "HSE06-D3(BJ)": 2.11, "rev-vdW-DF2": 1.93, "RPBE": 2.0, "ωB97M-V on a cluster": 2.37}], "agreement": {"margin": 0.03, "all methods but CCSD(T) on a cluster and RPBE and ωB97M-V on a cluster": {"on_each_member's_sign": {"agree": 2, "disagree": 0}, "on_each_pair's_order": {"agree": 1, "disagree": 0}}, "all methods": {"on_each_member's_sign": {"agree": 2, "disagree": 0}, "on_each_pair's_order": {"agree": 0, "disagree": 0, "too_close_to_tell": 1}}, "HSE06-D3(BJ) against r²SCAN+rVV10": {"on_each_member's_sign": {"agree": 2, "disagree": 0}, "on_each_pair's_order": {"agree": 1, "disagree": 0}, "mean_difference": 0.105, "mean_absolute_difference_as_percent_of_the_mean_size": 5.4, "mean_absolute_difference_in_changes_between_members_as_percent_of_their_mean_size": 23.1}, "rev-vdW-DF2 against r²SCAN+rVV10": {"on_each_member's_sign": {"agree": 2, "disagree": 0}, "on_each_pair's_order": {"agree": 1, "disagree": 0}, "mean_difference": -0.07, "mean_absolute_difference_as_percent_of_the_mean_size": 3.6, "mean_absolute_difference_in_changes_between_members_as_percent_of_their_mean_size": 30.8}, "CCSD(T) on a cluster against r²SCAN+rVV10": {"on_each_member's_sign": {"agree": 2, "disagree": 0}, "on_each_pair's_order": {"agree": 1, "disagree": 0}, "mean_difference": 0.355, "mean_absolute_difference_as_percent_of_the_mean_size": 18.2, "mean_absolute_difference_in_changes_between_members_as_percent_of_their_mean_size": 7.7}, "RPBE against r²SCAN+rVV10": {"on_each_member's_sign": {"agree": 2, "disagree": 0}, "on_each_pair's_order": {"agree": 0, "disagree": 0, "too_close_to_tell": 1}, "mean_difference": 0.04, "mean_absolute_difference_as_percent_of_the_mean_size": 3.1, "mean_absolute_difference_in_changes_between_members_as_percent_of_their_mean_size": 92.3}, "ωB97M-V on a cluster against r²SCAN+rVV10": {"on_each_member's_sign": {"agree": 2, "disagree": 0}, "on_each_pair's_order": {"agree": 1, "disagree": 0}, "mean_difference": 0.385, "mean_absolute_difference_as_percent_of_the_mean_size": 19.7, "mean_absolute_difference_in_changes_between_members_as_percent_of_their_mean_size": 53.8}}}, {"quantity": "the largest rise on the whole way from the reactants to the products, any desorption included, in eV", "methods_and_checks": ["Plane-wave PAW DFT on slabs in VASP 6.6.1, with no zero-point terms. A learned potential proposed the structures, r²SCAN+rVV10 converged them, and any other method is a single point on those. This sort of step hasn't been checked against measurements. Where 17 of our saddles' energies from the gas were set against experiments, mostly for small molecules on silicon and metals, r²SCAN+rVV10 was off by 0.38 eV on average (70% of their mean size), and too low in 16. On the same structures the error was 0.30 eV (55%) in rev-vdW-DF2, 0.28 eV (51%) in RPBE. These checks, and any counts of repeated searches, are from calculations in our DFT code, another code. On our DFT code's structures for 81 cases, VASP's barriers and energies differed from that code's by a mean 0.016 eV in r²SCAN+rVV10 (1.4% of their mean size), by 0.009 eV or less in HSE06-D3(BJ) and RPBE (under 1%), and by 0.031 eV in rev-vdW-DF2 (3%). In the 38 quickest of 64 cases that were repeated whole, r²SCAN+rVV10's values differed by a median 0.013 eV (1%). But three of those searches ended with another path or site, and had values up to fourfold, or 1.5 eV, apart. RPBE has no dispersion term, so can put a state that dispersion binds, as it does a large adsorbed molecule, far too high. The methods' agreement is therefore also counted without it. A value “on a cluster” is a hybrid's on the slab, corrected to the named method on a cluster that is cut from it, and so isn't independent of that hybrid's."], "members": [{"member": "(001)-2×1, at the two atoms of one dimer (Si–Ga(CH₃)₂ and Si–H)", "r²SCAN+rVV10": 1.89, "CCSD(T) on a cluster": 2.25, "HSE06-D3(BJ)": 2.01, "rev-vdW-DF2": 1.84, "RPBE": 1.99, "ωB97M-V on a cluster": 2.31}, {"member": "(110), at two bonded surface atoms (Si–Ga(CH₃)₂ and Si–H)", "r²SCAN+rVV10": 2.02, "CCSD(T) on a cluster": 2.37, "HSE06-D3(BJ)": 2.11, "rev-vdW-DF2": 1.93, "RPBE": 2.0, "ωB97M-V on a cluster": 2.37}], "agreement": {"margin": 0.03, "all methods but CCSD(T) on a cluster and RPBE and ωB97M-V on a cluster": {"on_each_member's_sign": {"agree": 2, "disagree": 0}, "on_each_pair's_order": {"agree": 1, "disagree": 0}}, "all methods": {"on_each_member's_sign": {"agree": 2, "disagree": 0}, "on_each_pair's_order": {"agree": 0, "disagree": 0, "too_close_to_tell": 1}}, "HSE06-D3(BJ) against r²SCAN+rVV10": {"on_each_member's_sign": {"agree": 2, "disagree": 0}, "on_each_pair's_order": {"agree": 1, "disagree": 0}, "mean_difference": 0.105, "mean_absolute_difference_as_percent_of_the_mean_size": 5.4, "mean_absolute_difference_in_changes_between_members_as_percent_of_their_mean_size": 23.1}, "rev-vdW-DF2 against r²SCAN+rVV10": {"on_each_member's_sign": {"agree": 2, "disagree": 0}, "on_each_pair's_order": {"agree": 1, "disagree": 0}, "mean_difference": -0.07, "mean_absolute_difference_as_percent_of_the_mean_size": 3.6, "mean_absolute_difference_in_changes_between_members_as_percent_of_their_mean_size": 30.8}, "CCSD(T) on a cluster against r²SCAN+rVV10": {"on_each_member's_sign": {"agree": 2, "disagree": 0}, "on_each_pair's_order": {"agree": 1, "disagree": 0}, "mean_difference": 0.355, "mean_absolute_difference_as_percent_of_the_mean_size": 18.2, "mean_absolute_difference_in_changes_between_members_as_percent_of_their_mean_size": 7.7}, "RPBE against r²SCAN+rVV10": {"on_each_member's_sign": {"agree": 2, "disagree": 0}, "on_each_pair's_order": {"agree": 0, "disagree": 0, "too_close_to_tell": 1}, "mean_difference": 0.04, "mean_absolute_difference_as_percent_of_the_mean_size": 3.1, "mean_absolute_difference_in_changes_between_members_as_percent_of_their_mean_size": 92.3}, "ωB97M-V on a cluster against r²SCAN+rVV10": {"on_each_member's_sign": {"agree": 2, "disagree": 0}, "on_each_pair's_order": {"agree": 1, "disagree": 0}, "mean_difference": 0.385, "mean_absolute_difference_as_percent_of_the_mean_size": 19.7, "mean_absolute_difference_in_changes_between_members_as_percent_of_their_mean_size": 53.8}}}, {"quantity": "the reaction energy, in eV", "methods_and_checks": ["Plane-wave PAW DFT on slabs in VASP 6.6.1, with no zero-point terms. A learned potential proposed the structures, r²SCAN+rVV10 converged them, and any other method is a single point on those. This sort of step hasn't been checked against measurements. Where 17 of our saddles' energies from the gas were set against experiments, mostly for small molecules on silicon and metals, r²SCAN+rVV10 was off by 0.38 eV on average (70% of their mean size), and too low in 16. On the same structures the error was 0.30 eV (55%) in rev-vdW-DF2, 0.28 eV (51%) in RPBE. These checks, and any counts of repeated searches, are from calculations in our DFT code, another code. On our DFT code's structures for 81 cases, VASP's barriers and energies differed from that code's by a mean 0.016 eV in r²SCAN+rVV10 (1.4% of their mean size), by 0.009 eV or less in HSE06-D3(BJ) and RPBE (under 1%), and by 0.031 eV in rev-vdW-DF2 (3%). In the 38 quickest of 64 cases that were repeated whole, r²SCAN+rVV10's values differed by a median 0.013 eV (1%). But three of those searches ended with another path or site, and had values up to fourfold, or 1.5 eV, apart. RPBE has no dispersion term, so can put a state that dispersion binds, as it does a large adsorbed molecule, far too high. The methods' agreement is therefore also counted without it. A value “on a cluster” is a hybrid's on the slab, corrected to the named method on a cluster that is cut from it, and so isn't independent of that hybrid's."], "members": [{"member": "(001)-2×1, at the two atoms of one dimer (Si–Ga(CH₃)₂ and Si–H)", "r²SCAN+rVV10": 0.9, "CCSD(T) on a cluster": 1.06, "HSE06-D3(BJ)": 0.98, "rev-vdW-DF2": 0.82, "RPBE": 0.48, "ωB97M-V on a cluster": 1.11}, {"member": "(110), at two bonded surface atoms (Si–Ga(CH₃)₂ and Si–H)", "r²SCAN+rVV10": 0.97, "CCSD(T) on a cluster": 1.14, "HSE06-D3(BJ)": 1.05, "rev-vdW-DF2": 0.9, "RPBE": 0.5, "ωB97M-V on a cluster": 1.17}], "agreement": {"margin": 0.03, "all methods but CCSD(T) on a cluster and RPBE and ωB97M-V on a cluster": {"on_each_member's_sign": {"agree": 2, "disagree": 0}, "on_each_pair's_order": {"agree": 1, "disagree": 0}}, "all methods": {"on_each_member's_sign": {"agree": 2, "disagree": 0}, "on_each_pair's_order": {"agree": 0, "disagree": 0, "too_close_to_tell": 1}}, "HSE06-D3(BJ) against r²SCAN+rVV10": {"on_each_member's_sign": {"agree": 2, "disagree": 0}, "on_each_pair's_order": {"agree": 1, "disagree": 0}, "mean_difference": 0.08, "mean_absolute_difference_as_percent_of_the_mean_size": 8.6, "mean_absolute_difference_in_changes_between_members_as_percent_of_their_mean_size": 0.0}, "rev-vdW-DF2 against r²SCAN+rVV10": {"on_each_member's_sign": {"agree": 2, "disagree": 0}, "on_each_pair's_order": {"agree": 1, "disagree": 0}, "mean_difference": -0.075, "mean_absolute_difference_as_percent_of_the_mean_size": 8.0, "mean_absolute_difference_in_changes_between_members_as_percent_of_their_mean_size": 14.3}, "CCSD(T) on a cluster against r²SCAN+rVV10": {"on_each_member's_sign": {"agree": 2, "disagree": 0}, "on_each_pair's_order": {"agree": 1, "disagree": 0}, "mean_difference": 0.165, "mean_absolute_difference_as_percent_of_the_mean_size": 17.6, "mean_absolute_difference_in_changes_between_members_as_percent_of_their_mean_size": 14.3}, "RPBE against r²SCAN+rVV10": {"on_each_member's_sign": {"agree": 2, "disagree": 0}, "on_each_pair's_order": {"agree": 0, "disagree": 0, "too_close_to_tell": 1}, "mean_difference": -0.445, "mean_absolute_difference_as_percent_of_the_mean_size": 47.6, "mean_absolute_difference_in_changes_between_members_as_percent_of_their_mean_size": 71.4}, "ωB97M-V on a cluster against r²SCAN+rVV10": {"on_each_member's_sign": {"agree": 2, "disagree": 0}, "on_each_pair's_order": {"agree": 1, "disagree": 0}, "mean_difference": 0.205, "mean_absolute_difference_as_percent_of_the_mean_size": 21.9, "mean_absolute_difference_in_changes_between_members_as_percent_of_their_mean_size": 14.3}}}]}